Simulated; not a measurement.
{"formula": "ZrGe3", "space_group": "Cmcm", "property": "relaxed structure and formation energy", "method": {"name": "r²SCAN", "program": "dft", "known_error": "On alloys and other crystals with few anions or none in our tests, it missed measured formation enthalpies by 0.05 eV per atom and volumes by 1.5% on average. Its competing phases and elements may have used one too. Put on one zero, their energies agreed within 0.13 meV per atom in nine of ten, but about one magnetic run in fifty ended in another state."}, "notes": ["A learned potential took the relaxation's first steps, and DFT finished it. No distortion of lower symmetry was looked for, except any that an order of spins or orbitals brings, so the crystal may be unstable against one.", "The hull is built from a list of measured and predicted phases of these elements, in the same method. Most of those were relaxed by a learned potential and then loosely by DFT, which in a few left the potential's cell as it was.", "In our tests the cohesive energies of 22 transition metals missed by 0.4 eV per atom on average, and a compound carries its elements' errors in proportion.", "The states at the Fermi level are averaged over about 0.1 eV.", "A label such as Ge1 counts that element's sites, in the structure's order.", "The formation energy is relative to ω-Zr (lower in r²SCAN than its usual form) and diamond Ge.", "Our list of phases has no other structure of this formula, so none was compared."], "structure": {"cell": {"a": 3.867, "b": 19.774, "c": 3.842}, "sites": [["Zr", "4c", 0, 0.0833, 0.25], ["Ge", "4c", 0, 0.4562, 0.25], ["Ge", "4c", 0, 0.6878, 0.25], ["Ge", "4c", 0, 0.8122, 0.25]], "relaxed_in": "r²SCAN", "before_relaxation": {"source": "a calculated one from the Alexandria database", "space_group": "Cmcm", "cell": {"a": 3.905, "b": 19.764, "c": 3.877}, "sites": [["Zr", "4c", 0, 0.0812, 0.25], ["Ge", "4c", 0, 0.4548, 0.25], ["Ge", "4c", 0, 0.6866, 0.25], ["Ge", "4c", 0, 0.8132, 0.25]]}}, "values": {"formation_energy_eV_per_atom": -0.37, "energy_above_hull_meV_per_atom": 99, "cohesive_energy_eV_per_atom": 4.7, "band_gap_eV": 0.0, "states_at_fermi_level_per_eV_per_atom": 0.24, "unenhanced_sommerfeld_coefficient_mJ_per_K2_per_mol_of_atoms": 0.56, "density_g_per_cm3": 6.99, "volume_Å3_per_atom": 18.36, "magnetic_order": "none", "dimensions_of_bonding": 3, "is_polar": false, "nearest_neighbours_Å": {"Ge–Ge": 2.46, "Zr–Ge": 2.82}, "neighbours": {"Zr": "10 Ge at 2.82 to 3.17 Å", "Ge1": "2 Ge at 2.59 Å and 6 Zr (4 at 2.84 and 2 at 3.17 Å)", "Ge2": "5 Ge (1 at 2.46 and 4 at 2.73 Å) and 2 Zr at 2.83 Å", "Ge3": "5 Ge (1 at 2.46 and 4 at 2.73 Å) and 2 Zr at 2.82 Å"}, "shortest_distances_of_other_pairs_Å": {"Zr–Zr": 3.81}, "lowest_mixture_of_other_formulas": [{"formula": "ZrGe2", "space_group": "Cmcm", "share_of_atoms": 0.75, "formation_energy_eV_per_atom": -0.625, "structure_is_from": "the Materials Project"}, {"formula": "Ge", "share_of_atoms": 0.25}], "energy_above_that_mixture_meV_per_atom": 99}, "notes_on_the_results": {"notes": ["No moments survive from a start with parallel spins.", "Its electrons could fill whole bands, but these overlap the next by at least 0.90 eV."]}, "run_times": {"relaxation_and_ground_state": ["The learned potential PET-MAD, first guess at the structure, which DFT may not use (8 atoms): 11 s on 4 vCPUs (Intel Xeon).", "r²SCAN single point, 4 runs (8 atoms): from 8 s (243 k-points, spin-polarised, light settings) to 19 s (640 k-points) on 4 vCPUs, summing to 48 s.", "r²SCAN relaxation (8 atoms, 240 k-points, 5 steps): 17 s on 4 vCPUs (Intel Xeon 6975P-C).", "r²SCAN single point with band energies (8 atoms, 280 k-points, bands at 270 k-points): 14 s on 4 vCPUs (AMD EPYC 9R45).", "Together these used 6.0 vCPU-minutes."]}}